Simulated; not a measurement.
{"formula": "Hf2FeP", "space_group": "P2_1/m", "property": "magnetic moments under pressure", "method": {"name": "r²SCAN, from cells of slightly less and more volume with the shape and atoms relaxed, at 0 K", "program": "dft", "known_error": "In our tests of r²SCAN on three strongly magnetic metals, the net moment's fall with pressure was within 12% of the measured one in two of them, but three times too small in YFe₂, and in 29 crystals whose d ln m/d ln V was 1 or more, another meta-GGA found no magnetic order in half, and typically differed by a factor of two in the rest."}, "notes": ["The values leave out spin–orbit coupling.", "The remaining notes are on the crystal's structure and ground state.", "r²SCAN puts the magnetic metals Cr, Fe and Co too low in energy beside many of their compounds, so one that has been made can seem unstable, most of all where that element is among its competing phases.", "r²SCAN can give a metal moments that are too large, or that the real one lacks, and can choose the wrong order."], "values": {"log_moment_slope_with_log_volume": 1.9, "hydrostatic_bulk_modulus_GPa": 155}, "structure": {"cell": {"a": 5.243, "b": 3.512, "c": 7.559, "beta": 108.7}, "sites": [["Hf", "2e", 0.2107, 0.25, 0.425], ["Hf", "2e", 0.7214, 0.25, 0.9316], ["Fe", "2e", 0.1291, 0.25, 0.7838], ["P", "2e", 0.6323, 0.25, 0.2874]], "relaxed_in": "r²SCAN", "starting_structure": "a calculated one from the Alexandria database"}, "ground_state": {"method": "r²SCAN", "program": "dft", "energy_above_hull_meV_per_atom": 112, "magnetic_order": "antiferromagnetic"}, "notes_on_the_results": {"notes": ["With 2% less and more volume (steps of 0.02 in ln V), and the shape and atoms relaxed, in the same magnetic order, the pressure changes by +3.22 and −2.97 GPa, which is a bulk modulus of 155 GPa. Each 1% of volume changes a by 0.32%, b by 0.31% and c by 0.35%, and the angles too.", "The integral of the spin density's size, which is 0.62 μB per atom, changes by −3.84% when squeezed and by +3.75% when stretched, so d ln m/d ln V is 1.90."]}, "run_times": {"this_property": ["r²SCAN relaxation in a fixed cell, 7 runs (8 atoms, 672 k-points, spin-polarised): from 95 s (2 steps) to 3.2 min (4 steps) on 16 vCPUs (Intel Xeon), summing to 17 min."]}}